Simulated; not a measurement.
{"formula": "Zr2CoPdCu", "space_group": "P2_1/m", "property": "Bader charges", "method": {"name": "r²SCAN, with Bader's analysis of the density", "program": "our DFT code", "known_error": "In our tests on over 100 crystals, our DFT code's and VASP's mean charges of an element differed by 0.01 e in the median, and by about 0.3 e at most, in perchlorates, where our DFT code's match a calculation with all the electrons."}, "notes": ["A Bader charge is not an oxidation state: in a salt it's usually smaller, and in an alloy it also counts how the atoms share the space.", "Our own script averages the atoms' charges, and gives any maximum of the density on a bond between two like atoms of a non-metal or metalloid to those atoms.", "Electrons between the atoms, as in an electride, count as an atom's unless the density has a maximum there.", "The remaining notes are on the crystal's structure and ground state.", "r²SCAN puts the magnetic metals Cr, Fe and Co too low in energy beside many of their compounds, so one that has been made can seem unstable, most of all where that element is among its competing phases.", "r²SCAN can give a metal moments that are too large, or that the real one lacks, and can choose the wrong order."], "structure": {"cell": {"a": 6.491, "b": 3.87, "c": 7.067, "beta": 110.67}, "sites": [["Zr", "2e", 0.022, 0.25, 0.2031], ["Zr", "2e", 0.6357, 0.25, 0.3727], ["Co", "2e", 0.0781, 0.25, 0.5949], ["Pd", "2e", 0.6785, 0.25, 0.8], ["Cu", "2e", 0.3485, 0.25, 0.9451]], "relaxed_in": "r²SCAN", "starting_structure": "a calculated one from the Alexandria database"}, "values": {"mean_charges_e": {"Zr": 1.52, "Co": -1.09, "Pd": -1.51, "Cu": -0.44}, "mean_basin_volumes_Å3": {"Zr": 14.6, "Co": 15.8, "Pd": 23.0, "Cu": 15.1}}, "ground_state": {"method": "r²SCAN", "program": "our DFT code", "energy_above_hull_meV_per_atom": 105, "magnetic_order": "antiferromagnetic"}, "run_times": {"this_property": ["Our DFT code, r²SCAN single point with Bader charges (20 atoms, 280 k-points, spin-polarised): 3.9 min on 16 vCPUs (Intel Xeon)."]}}